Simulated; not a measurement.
{"formula": "K4LiNp3O12", "space_group": "I4/mmm", "property": "electric field gradients and quadrupole couplings", "method": {"name": "r²SCAN+U (U = 1 eV on Np)", "program": "dft", "known_error": "In our tests on 74 crystals, none a known magnet or with a U, 83 quadrupole couplings lay typically 10% from the measured ones, but small ones can be far off, and in four salts with nearly degenerate d orbitals Fe's Mössbauer splittings were mostly 1.6 to 3 times too large."}, "notes": ["The gradients are for atoms at rest. Vzz is the tensor's principal value of largest size. A coupling is the size of eQVzz/h, for the isotope's tabulated quadrupole moment Q (Stone, IAEA, INDC(NDS)-0833, 2021). A site's number counts its element's sites in the structure's order.", "Spin–orbit coupling is left out, which can move the gradients at and beside Np. In our tests it moved some heavy elements' by next to nothing, and Bi's in Bi₂Se₃ by over half.", "The gradients are those of the magnetic state, whose order, uneven filling of the orbitals or slight distortion can give a site a gradient or an asymmetry that the structure's symmetry forbids. Where it makes a site's atoms differ, the largest is given. An NQR line leaves out the hyperfine field of that order, which would split it.", "The remaining notes are on the crystal's structure and ground state.", "The ground state's moments on neptunium are the spins alone, without the orbital moments that spin–orbit coupling brings. The real moments on neptunium, and their order, may be quite different, or they may vanish.", "With spin–orbit coupling a gap in r²SCAN+U is usually too narrow, so it needn't be nearer the real one than the gap without.", "r²SCAN+U can choose the wrong magnetic order, or give one to a crystal that really has none.", "With a U, an order of the f orbitals can distort a crystal far more than it really does."], "caution": "The crystal's structure or ground state is in some doubt; see the notes after the results.", "structure": {"cell": {"a": 8.508, "c": 8.501}, "sites": [["K", "8f", 0.25, 0.25, 0.25], ["Li", "2a", 0, 0, 0], ["Np", "2b", 0, 0, 0.5], ["Np", "4c", 0, 0.5, 0], ["O", "4d", 0, 0.5, 0.25], ["O", "4e", 0, 0, 0.2789], ["O", "8i", 0.2787, 0, 0], ["O", "8j", 0.2566, 0.5, 0]], "relaxed_in": "r²SCAN+U (U = 1 eV on Np)", "starting_structure": "a calculated one from the Alexandria database"}, "values": {"sites": {"K": {"Vzz_1e21_V_per_m2": 0.23, "asymmetry": 0.25, "isotope": "39K", "quadrupole_coupling_size_MHz": 0.329, "highest_NQR_line_MHz": 0.166}, "Li": {"Vzz_1e21_V_per_m2": 0.023, "asymmetry": 0.0, "Vzz_axis": "along c (towards a neighbouring O)", "isotope": "7Li", "quadrupole_coupling_size_MHz": 0.022, "highest_NQR_line_MHz": 0.011}, "Np1": {"Vzz_1e21_V_per_m2": null}, "Np2": {"Vzz_1e21_V_per_m2": null}, "O1": {"Vzz_1e21_V_per_m2": 3.49, "asymmetry": 0.0, "isotope": "17O", "quadrupole_coupling_size_MHz": 2.16, "highest_NQR_line_MHz": 0.649}, "O2": {"Vzz_1e21_V_per_m2": 4.59, "asymmetry": 0.0, "isotope": "17O", "quadrupole_coupling_size_MHz": 2.84, "highest_NQR_line_MHz": 0.852}, "O3": {"Vzz_1e21_V_per_m2": 3.82, "asymmetry": 0.17, "isotope": "17O", "quadrupole_coupling_size_MHz": 2.36, "highest_NQR_line_MHz": 0.705}, "O4": {"Vzz_1e21_V_per_m2": 3.94, "asymmetry": 0.03, "isotope": "17O", "quadrupole_coupling_size_MHz": 2.44, "highest_NQR_line_MHz": 0.731}}}, "ground_state": {"method": "r²SCAN+U", "program": "dft", "energy_above_hull_meV_per_atom": 10, "magnetic_order": "antiferromagnetic"}, "notes_on_the_results": {"notes": ["In 10²¹ V/m², Vzz comes out as +80.8 (asymmetry 0.00) at Np1 and +60.7 (asymmetry 0.17) at Np2. That isn't given as a value, since the f shell may be partly filled, and this calculation can't be relied on for which of its orbitals are filled.", "The remaining notes are on the crystal's structure and ground state.", "The crystal's relaxation began in space group Im-3m with 20 atoms in the primitive cell, and didn't keep that symmetry.", "The electrons with a U may settle in several states, and this is the lowest that a search found in this cell."]}, "run_times": {"this_property": ["r²SCAN+U single point with electric field gradients (20 atoms, 5×5×5 k-mesh, spin-polarised): 56 s on 16 vCPUs (Intel Xeon)."]}}